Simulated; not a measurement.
{"fragment": "SiFN(CH3)2", "formula": "SiC2H6NF", "face": "tetragonal MoSi₂(112)", "about": "Part of a network of reactions for the thermal atomic layer deposition of MoSi2 on itself. The slab was cut from the crystal at rev-vdW-DF2's lattice (a = 3.215, c = 7.867 Å), and is 8.3 Å thick, with its lowest 57% of atoms held and Si outermost. In rev-vdW-DF2 it had the lowest surface energy of 19 endings of 9 low-index faces that aren't polar, each in its smallest cell, at chemical potentials midway between those of the film's equilibria with its two neighbouring solids. In rev-vdW-DF2's tests of this slab with Cl, CO and an adatom, a finer k-mesh than the energies' moved an energy of adsorption by up to 0.02 eV (1.8%), a wider cell (where the site was the same) by 0.03 eV (2.3%), and more held layers by 0.09 eV (7.4%), where the percentages are of those energies' mean size. Its outer atoms shift off their symmetric places, in patterns that lie within 0.02 eV a cell of one another. The film is taken to be this form of the crystal, though it may grow in another, or be amorphous.", "method": "Plane-wave PAW DFT. rev-vdW-DF2 made the structures and vibrations, from starts that learned potentials proposed, and r²SCAN+rVV10, optB88-vdW and RPBE are single points on those structures. optB88-vdW is close kin to rev-vdW-DF2, so their agreement shows little, and RPBE has no dispersion, so it binds large fragments too weakly. A star marks what is adsorbed. Each fragment is alone in its cell on a clean face, where a film that grows is crowded and rough. Energies are electronic, with no zero-point energy unless they say so. The slab is Mo24Si60, with its lowest 48 atoms held, in a cell of 1.24 nm² by 25 Å, with a dipole correction. Its k-mesh is 2×2 shifted for structures and 3×3 for energies, which are extrapolated from a Gaussian smearing of 0.2 eV. Each energy had a search for lower electronic states. rev-vdW-DF2's also tested for a magnet, and the other methods have spin only where it found one. Free molecules and solids were relaxed in rev-vdW-DF2 too, in cells and meshes of their own, and each method has one cutoff for them and the slab. Atoms count as bonded within 1.22 times the sum of their covalent radii plus 0.1 Å, and hollows of different stacking aren't told apart. Wavenumbers are with the slab held still, so by the reduced mass the stretch of a bond to one of its atoms is too low, by up to about half where that atom is much the lighter.", "search": "The learned potential PET-MAD relaxed 112 starts, which were made by docking it at random sites. It then tried 96 changes to the lowest. Another learned potential relaxed 144 more starts. DFT relaxed 5 of the proposed structures.", "known_errors": ["Against 9 binding energies of H, O and small molecules on Ru, Rh and Ir, derived from measurements, the mean absolute error was 0.33 eV (29% of the mean size) in rev-vdW-DF2, 0.49 (43%) in r²SCAN+rVV10, 0.33 (29%) in optB88-vdW and 0.29 (25%) in RPBE. In rev-vdW-DF2, all of them were too strong. RPBE's error is mostly that of NH₃ and two alkanes, which it binds too weakly or not at all. In rev-vdW-DF2, 7 differences between them of over 0.2 eV (0.61 on average) were 25% off, and 100% had the right sign. So rev-vdW-DF2 missed our pass mark (0.2 eV and 25%, with differences under 50% off and 85% right in sign). Trends between faces are barely tested. No measured case had a halogen, a precursor or a large ligand, or was on Mo or a compound.", "A random 75 early fragments were searched again, about three times as hard and from another seed. In rev-vdW-DF2 that found a state over 0.1 eV lower (3% of a mean formation energy) in 6 of them, by at most 0.8 eV. The larger ones among them had had about 50 to 65 starts on PET-MAD, where later ones have 112."], "first_starts_that_became_something_else_on_PET-MAD": {"SiN(CH3)2* + F*": 3, "N(CH3)2* + F* + Si*": 1}, "formation_energy_eV": {"reaction": "2 CH4(g) + NH3(g) + SiH4(g) + HF(g) → SiFN(CH3)2* + 5 H2(g)", "rev-vdW-DF2": -0.81, "r²SCAN+rVV10": -0.74, "optB88-vdW": -0.88, "RPBE": 0.8, "range": "1.68 eV, 208% of their mean size (0.14 eV without RPBE)", "signs": "differ, but only by RPBE's"}, "in_rev-vdW-DF2": {"bonded": "N to 1 Si; Si to 1 Mo and 3 Si", "bonds_to_the_slab_Å": {"N5–Si(s)": [1.92], "Si10–Si(s)": [2.39, 2.6, 2.7], "Si10–Mo(s)": [2.55]}, "own_bonds_Å": {"C1–N5": 1.48, "N5–C6": 1.49, "N5–Si10": 1.93, "Si10–F11": 1.64}, "bader_charge_e": -0.42, "bader_charges_e": {"C1": 0.29, "N5": -1.51, "C6": 0.28, "Si10": 1.22, "F11": -0.87}, "work_function_eV": {"clean": 4.58, "with_it": 4.02}, "d_band_centre_of_the_bonded_atoms_when_clean_eV": -0.28, "largest_move_of_a_slab_atom_Å": 1.57, "poses_and_their_eV_above_it_on_the_structures_mesh": [["N to 1 Si; Si to 1 Mo and 3 Si", 0.0], ["N to 1 Si; Si to 1 Mo and 4 Si", 0.01], ["N to 1 Si; Si to 1 Mo and 2 Si", 0.07], ["N to 1 Si; Si to 3 Si", 0.29], ["Si to 1 Mo and 1 Si", 0.36]], "structure_Å": "C1 0.00 0.00 2.68; H2 -0.10 -1.09 2.79; H3 0.11 0.46 3.68; H4 -0.90 0.39 2.20; N5 1.19 0.31 1.86; C6 2.42 -0.20 2.53; H7 2.33 -1.29 2.67; H8 2.54 0.30 3.51; H9 3.30 0.01 1.91; Si10 1.45 2.10 1.20; F11 2.17 2.74 2.52; Si(s) 1.20 -0.19 0.00; Mo(s) 2.51 1.75 -1.08; Si(s) 1.76 4.17 -0.51; Si(s) -0.65 3.00 0.49"}, "notes_on_the_results": {"doubts": ["It moves an atom of the slab by 1.57 Å, so it doesn't simply lie on the face as that was cut."]}, "run_times": ["a search for a fragment's poses with the learned potential PET-MAD (95 atoms): 850 s on 16 vCPUs (AMD EPYC).", "relaxations with a learned potential, and not DFT (95 atoms): 30 s on one shared H100.", "rev-vdW-DF2 relaxation of a slab, 6 runs (84 to 95 atoms): 23 to 295 s each on 16 vCPUs (AMD EPYC).", "rev-vdW-DF2 single point on a slab, with a search for lower electronic states, 4 runs (84 to 95 atoms): 16 to 311 s each on 16 vCPUs (AMD EPYC).", "r²SCAN+rVV10 single point on a slab, with a search for lower electronic states, 2 runs (84 to 95 atoms): 92 to 177 s each on 16 vCPUs (AMD EPYC).", "optB88-vdW single point on a slab, with a search for lower electronic states, 2 runs (84 to 95 atoms): 29 to 54 s each on 16 vCPUs (AMD EPYC).", "RPBE single point on a slab, with a search for lower electronic states, 2 runs (84 to 95 atoms): 41 to 47 s each on 16 vCPUs (AMD EPYC).", "rev-vdW-DF2 force constants of an adsorbate by finite differences in the DFT code, 2 runs (95 atoms): 369 to 465 s each on 16 vCPUs (AMD EPYC)."]}